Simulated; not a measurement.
{"formula": "Bi2Se3", "space_group": "P2_1/m", "property": "dielectric response", "method": {"name": "r²SCAN perturbation theory for the field, and r²SCAN+rVV10 finite displacements for the vibrations, at 0 K", "program": "dft", "known_error": "In our tests of r²SCAN on salts of Pb or Bi, without spin–orbit coupling, the static permittivity was typically 17% from the measured one and up to 68% (12 crystals), and the electronic permittivity was typically 26% too low where it was over 10 (6 crystals)."}, "notes": ["The indices and the reflectance, at normal incidence, hold well below the gap and above the vibrations, and the polarisability is by Clausius and Mossotti's relation. A single permittivity is a mean over directions, and the single index and the reflectance follow from the mean electronic permittivity. The principal indices are listed lowest first, and the birefringence is their spread.", "Tensors have x along a and y in the plane of a and b, and a Born tensor is that of the atom at its site's listed position, with a row for each direction of the field. An element's sites are numbered in the structure's order.", "The listed frequencies are harmonic, at Γ and transverse, with each degenerate set given once. Stability away from Γ wasn't calculated.", "The remaining notes are on the crystal's structure and ground state.", "The ground state's two gaps alone don't show whether spin–orbit coupling has inverted the bands.", "Without spin–orbit coupling, the gap in r²SCAN+rVV10 of a compound of Pb, Bi or Po can be far wider than the real one, as it is in PbTe and Bi₂Te₃.", "With spin–orbit coupling a gap in r²SCAN+rVV10 is usually too narrow, unless the bands are inverted, so it needn't be nearer the real one than the gap without."], "caution": "Some of these results are doubtful; see the notes after them.", "values": {"static_permittivity": 52.3, "electronic_permittivity": 13.1, "ionic_permittivity": 39.2, "refractive_index": 3.62, "principal_refractive_indices": [3.244, 3.717, 3.88], "birefringence": 0.636, "reflectance_below_the_gap": 0.322, "electronic_polarisability_Å3_per_formula_unit": 29.5, "static_permittivity_tensor": [[33.2, 0, 10.8], [0, 66.7, 0], [10.8, 0, 57.0]], "electronic_permittivity_tensor": [[11.1, 0, 1.3], [0, 15.1, 0], [1.3, 0, 13.2]], "born_charges_e": [{"site": "Bi1", "mean": 5.0, "tensor": [[2.08, 0, 1.3], [0, 6.0, 0], [1.6, 0, 6.93]]}, {"site": "Bi2", "mean": 5.08, "tensor": [[5.94, 0, 0.18], [0, 6.14, 0], [-0.11, 0, 3.16]]}, {"site": "Se1", "mean": -3.26, "tensor": [[-3.66, 0, -0.97], [0, -3.43, 0], [-1.09, 0, -2.69]]}, {"site": "Se2", "mean": -2.68, "tensor": [[-1.26, 0, -0.58], [0, -3.66, 0], [-1.19, 0, -3.11]]}, {"site": "Se3", "mean": -4.14, "tensor": [[-3.09, 0, 0.08], [0, -5.04, 0], [0.78, 0, -4.29]]}], "infrared_active_frequencies_cm-1": [32, 39, 60, 77, 85, 115, 119, 136, 139, 149, 173, 181], "permittivity_that_each_adds": [0.02, 4.86, 8.07, 17.0, 4.48, 3.67, 0.0, 0.22, 0.0, 0.7, 0.1, 0.07], "other_optical_frequencies_cm-1": [33, 43, 50, 54, 74, 80, 85, 100, 113, 124, 125, 137, 154, 170, 174], "highest_polar_longitudinal_frequency_cm-1": 187}, "measured": ["Measured on Bi2Se3 (phase not stated): electronic permittivity 29 (in the basal plane, 15 K, infrared reflectance).", "Measured on Bi2Se3 (R-3m): electronic permittivity 25.6 (in the basal plane, infrared reflectivity).", "Measured on Bi2Se3 (R-3m): electronic permittivity 29 (in the basal plane).", "Measured on Bi2Se3 (R-3m): highest zone-centre phonon 172.5 cm⁻¹ (Raman).", "Measured on Bi2Se3 (R-3m): highest zone-centre phonon 178 cm⁻¹ (at 4 K, by Raman scattering, on a single crystal).", "Measured on Bi2Se3 (rhombohedral, R-3m): highest zone-centre phonon 174 cm⁻¹ (Raman spectroscopy).", "Measured on Bi2Se3 (rhombohedral tetradymite, R-3m): static permittivity 113 (in the basal plane).", "Measured on Bi2Se3 (R-3m): static permittivity 113 (in the basal plane)."], "structure": {"cell": {"a": 7.186, "b": 4.129, "c": 10.518, "beta": 99.43}, "sites": [["Bi", "2e", 0.1417, 0.25, 0.1412], ["Bi", "2e", 0.2668, 0.25, 0.5168], ["Se", "2e", 0.5306, 0.25, 0.3313], ["Se", "2e", 0.7614, 0.25, 0.0248], ["Se", "2e", 0.9483, 0.25, 0.6626]], "relaxed_in": "r²SCAN+rVV10", "starting_structure": "a calculated one from the Open Quantum Materials Database"}, "ground_state": {"method": "r²SCAN+rVV10", "program": "dft", "energy_above_hull_meV_per_atom": 36, "magnetic_order": "none"}, "notes_on_the_results": {"notes": ["The least direct gap is only 1.02 eV in r²SCAN+rVV10, whose gaps are usually too narrow, and spin–orbit coupling is left out, so the electronic permittivity and the figures that follow from it may be far off.", "Of the 39.2 that the ions add to the mean permittivity, 17.0 comes from the vibration at 77 cm⁻¹ (kinetic energy 68% Se and 32% Bi), 8.07 from that at 60 cm⁻¹ (67% Bi and 33% Se) and 4.86 from that at 39 cm⁻¹ (79% Bi and 21% Se). The polar vibrations' mean frequency, weighted by what each adds and taken over inverse squares, is 65 cm⁻¹.", "The lowest optical vibration's kinetic energy is 85% Bi and 15% Se, and the highest one's 70% Se and 30% Bi.", "Spin–orbit coupling more than halves the gap in r²SCAN+rVV10, so these values, which leave it out, may be far off.", "The structure's symmetry forbids piezoelectricity.", "The remaining notes are on the crystal's structure and ground state.", "The crystal lies 36 meV per atom above another structure of this formula, a measured one (COD 9011965) in space group R-3m."]}, "run_times": {"this_property": ["r²SCAN+rVV10 finite-difference Γ-point phonons with their ground state (10 atoms, 80 k-points): 1.7 min on 16 vCPUs (AMD EPYC).", "r²SCAN DFPT permittivity and Born charges with their ground state (10 atoms, 80 k-points, further k-points of its own for the field's response): 1.7 min on 16 vCPUs (AMD EPYC).", "Together these used 54 vCPU-minutes."]}}